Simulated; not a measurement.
{"formula": "PrAgPb", "space_group": "P6_3mc", "property": "surface energy and work function", "of": {"face": "(1 0 -1 0)", "termination": "half a plane of Pr, with AgPb at 1.41 Å beneath it as cut"}, "method": {"name": "r²SCAN on a slab", "program": "our DFT code", "known_error": "In our r²SCAN tests, work functions were 0.2 eV too low on average and up to 0.7 (37 faces of 16 crystals), and five elements' mean surface energies within 21% of measurement; compounds' are untested."}, "notes": ["The surface stress is rough: in our test on one face of a metal, it went from 0.8 to 1.9 N/m with the mesh and the thickness.", "The cut leaves half of one plane on each side, and a face that ends in a whole plane can have very different values.", "The cut breaks 15.8 Pr–Ag (3.19 to 3.70 Å), 15.8 Pr–Pb (3.29 to 3.57 Å), 5.3 Ag–Pb (2.90 Å) and 5.3 Pr–Pr (3.90 Å) bonds per nm², for the two new faces together.", "The slab is bare and stoichiometric. A learned potential (PET-OMat) chose its cut and starting positions, from which r²SCAN relaxed it. A reconstruction may have been missed, and no other thickness was tried.", "The values leave out spin–orbit coupling.", "The remaining notes are on the crystal's structure and ground state.", "Pr is calculated as trivalent, with its 4f electrons held in the core, so their moment and levels are left out. Its PAW file is pslibrary's, regenerated with an added f projector that was set by agreement with VASP.", "The ground state's values with spin–orbit coupling are our DFT code's without it, plus the changes that VASP finds in r²SCAN, since our DFT code can't add it with our PAW files that hold 4f electrons in the core."], "caution": "The crystal's structure or ground state is in some doubt; see the notes after the results.", "structure": {"cell": {"a": 4.874, "c": 7.8}, "sites": [["Pr", "2a", 0, 0, 0], ["Ag", "2b", "1/3", "2/3", 0.1923], ["Pb", "2b", "1/3", "2/3", 0.7813]], "relaxed_in": "r²SCAN", "starting_structure": "a calculated one from the Materials Project", "slab": {"atoms": 24, "thickness_A": 16.9, "surface_cell": {"a": 4.87, "b": 7.8, "gamma": 90.0}}}, "values": {"surface_energy_J_per_m2": 1.18, "work_function_eV": 2.31, "tensile_surface_stress_averaged_over_directions_N_per_m": -0.5, "outer_atoms_move_out_from_slab_middle_A": {"Pr": -0.45}}, "ground_state": {"method": "r²SCAN", "program": "our DFT code", "energy_above_hull_meV_per_atom": 0, "magnetic_order_without_4f_moments": "none"}, "notes_on_the_results": {"notes": ["Another cut of this face gives 1.16 J/m².", "The remaining notes are on the crystal's structure and ground state.", "Learned potentials relaxed some other structures of this formula and put them higher, and DFT didn't calculate them, so one may still be lower."]}, "run_times": {"this_property": ["The learned potential PET-OMat, first guess at the structure, which DFT may not use (6 atoms): 12 s on 4 vCPUs (Intel Xeon).", "The learned potential PET-OMat, screening and relaxations of candidate slabs, 3 runs (at most 112 atoms): from 23 s (1 face) to 3.3 min (12 faces) on 16 vCPUs (AMD EPYC), summing to 4.3 min.", "Our DFT code, r²SCAN relaxation in a fixed cell, 6 runs (cell with vacuum): from 15 s (12 atoms, 64 k-points, 5 steps) to 4.1 min (60 atoms, 16 k-points, 5 steps) on 16 vCPUs (Intel Xeon), summing to 10 min.", "Our DFT code, r²SCAN single point, 7 runs: from 61 s (12 atoms, 756 k-points) to 5.8 min (60 atoms, 30 k-points, cell with vacuum) on 16 vCPUs, summing to 14 min.", "Our DFT code, r²SCAN single point, 4 runs: from 32 s (6 atoms, 1,296 k-points) to 3.8 min (6 atoms, 1,380 k-points) on 4 vCPUs (Intel Xeon), summing to 7.1 min.", "Together these used 8.1 vCPU-hours.", "These runs were for 6 cuts of its faces together."]}}